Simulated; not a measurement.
{"formula": "Na2SrMgBi2", "space_group": "Pmc2_1", "property": "effective masses", "method": {"name": "r²SCAN+rVV10 without spin–orbit coupling or phonons, as the bare bands' conductivity masses, averaged over each edge's carriers at 300 K", "program": "The DFT code and BoltzTraP2 26.3.1", "known_error": "In our tests on two lead chalcogenides, of whose gaps spin–orbit coupling takes much, masses without it were about four times the measured ones or more."}, "notes": ["A carrier's mass is the harmonic mean over directions.", "The distance to the next band is the least at one k-point, among the states within 0.1 eV of the edge.", "The remaining notes are on the crystal's structure and ground state.", "Without spin–orbit coupling, the gap in r²SCAN+rVV10 of a compound of Pb, Bi or Po can be far wider than the real one, as it is in PbTe and Bi₂Te₃.", "With spin–orbit coupling a gap in r²SCAN+rVV10 is usually too narrow, so it needn't be nearer the real one than the gap without."], "caution": "Some of these results are doubtful; see the notes after them.", "values": {"electron_mass_mₑ": 0.071, "electron_masses_by_direction_mₑ": {"along c": 0.061, "along a": 0.074, "along b": 0.079}, "electron_density_of_states_mass_mₑ": 0.065, "effective_density_of_conduction_states_at_300_K_per_cm3": 4.1e+17, "conduction_bottom_at": "Γ", "distance_to_the_next_conduction_band_eV": 0.88, "hole_mass_mₑ": 0.39, "hole_masses_by_direction_mₑ": {"along c": 0.17, "along b": 0.88, "along a": 1.1}, "hole_density_of_states_mass_mₑ": 0.69, "effective_density_of_valence_states_at_300_K_per_cm3": 1.4e+19, "valence_top_at": "Γ", "distance_to_the_next_valence_band_eV": 0.03}, "structure": {"cell": {"a": 4.89, "b": 9.221, "c": 8.175}, "sites": [["Na", "2a", 0, 0.1654, 0], ["Na", "2b", 0.5, 0.0796, 0.3236], ["Sr", "2a", 0, 0.442, 0.3619], ["Mg", "2b", 0.5, 0.3103, 0.7071], ["Bi", "2a", 0, 0.1569, 0.6147], ["Bi", "2b", 0.5, 0.376, 0.0762]], "relaxed_in": "r²SCAN+rVV10", "starting_structure": "a calculated one, made by putting other elements into a structure from the Materials Project or the Crystallography Open Database and relaxing it with the learned potential PET-OMat"}, "ground_state": {"method": "r²SCAN+rVV10", "program": "dft", "energy_above_hull_meV_per_atom": 0, "magnetic_order": "none"}, "notes_on_the_results": {"notes": ["Spin–orbit coupling, which is left out, takes much of HSE06's gap, so the real masses may be far from these, and even several times lighter.", "With spin–orbit coupling HSE06 leaves little or no gap, so the real crystal may be a semimetal without these band edges."]}, "run_times": {"this_property": ["r²SCAN+rVV10 single point with band energies, 6 runs (12 atoms, 60 k-points): from 13 s (bands at 36 k-points) to 46 s (bands at 320 k-points) on 16 vCPUs (Intel Xeon), summing to 2.6 min.", "r²SCAN+rVV10 single point with band energies (12 atoms, 60 k-points, bands at 1 k-point): 25 s on 4 vCPUs (Intel Xeon).", "BoltzTraP2, band interpolation and Boltzmann transport (12 atoms, 4 bands, 577 irreducible k-points): 15 s on 4 vCPUs (AMD EPYC).", "Together these used 45 vCPU-minutes."]}}